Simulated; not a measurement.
{"what": "The passage of one CH₄ molecule from the gas through graphene with a 16-atom hole (four rings, fused as in pyrene) whose 10 rim atoms are replaced by O.", "series": ["Gases through graphene with a 16-atom hole (four rings, fused as in pyrene) whose 10 rim atoms are replaced by O (the gas changes)", "CH₄ through openings in graphene (the opening changes)"], "method": "Plane-wave PAW DFT in VASP 6.6.1, with Gaussian smearing of 0.05 eV, and a correction of the energy for the cell's dipole. Structures, and every value that names no other method, are from r²SCAN+rVV10 on a shifted 2×2 k-mesh, at its own lattice constant. Structures, paths and vibrations are on quicker settings (450 eV, coarser grids and softer datasets), and the values under energies are single points at 500 eV. At each minimum and top the next lower total moment was tried too. So was the next higher, if the free guest and the empty sheet have that much, if moments were opposed, or if the gap for turning a spin was under 1.2 eV. Where a low-lying state had two or more unpaired electrons on separate atoms, one start with those opposed was tried as well. The values of HSE06+D3(BJ), rev-vdW-DF2, RPBE+D3(0) are single points at those structures, from r²SCAN+rVV10's lowest spin state and any of another total within 0.4 eV, and not their own minima or saddles. D3 is added by the library dftd3, with no three-body term. Each value under energies includes the change that r²SCAN+rVV10 gave on a shifted 4×4 k-mesh. The periodic cell is neutral, with one guest, and the sheet free-standing, with no substrate or field. Spin is collinear, with no spin–orbit coupling. Energies are static, with no zero-point or thermal terms, except where they say so.", "search": "The learned potential PET-MAD-S 1.6 proposed the structures. It relaxed the gas from 36 random places and turns within the sheet, each at a fixed height and within 4.1 Å of the defect's middle, and from ten above it. From 2 of the lowest of those in which the gas and the sheet stayed whole, it pulled the gas out to both sides, which gave 2 whole ways through. r²SCAN+rVV10 followed the lowest from end to end, by our own optimiser: each image was relaxed across the path, with a spring to its proposed place, and the saddles of any highest humps were then converged with no spring. A saddle's order was tested only in the gas's own vibrations. Minima were relaxed in r²SCAN+rVV10 with every atom free and the cell fixed. No way was tried on which the gas comes out in pieces or changes atoms with the sheet, and reactions weren't searched for, so a lower route or minimum may exist.", "lab_check": "This kind missed four of its five marks against measurements, in r²SCAN+rVV10, one of them only for want of two rates. The barriers out of bilayer silica's cage for Ar, Kr and Xe are 1% under, 11% over and 22% over those that we infer from release temperatures on Ru (Zhong et al., Adv. Funct. Mater. 29, 1806583), so their rise from Ar to Xe is 57% too steep. Ten wells on graphene are 19% deeper in all than values scaled from graphite's, and neon's twice as deep. Three wells' heights are within 4%. Of twelve measured limits on rates through perfect sheets, ten are met, and for two we have no rate. We found no measured barrier for a known vacancy, boundary or hole, so those are unchecked.", "known_errors": "The search can miss a lower path or minimum. Eight random cases were searched again, harder and from another seed: seven gave the same within 2 meV, and one a top 16% higher. In cells 1.8 times as large, three cases on graphene and h-BN had tops and wells within 7%. The other functionals are at the main one's lattice constant, so part of their spread is strain. In graphene and h-BN, RPBE gains about 0.8 eV for each Å by which the sheet's bonds lengthen in all, which can be most of a low barrier, and rev-vdW-DF2 a third of that. On the chalcogenides that turns the relaxations' noise into up to 0.01 eV, or all of helium's well. ", "definitions": "Energies count from the free, relaxed gas and the empty sheet, unless they say otherwise. The path runs from above the sheet to below it. A height is that of the gas's centre of mass over the sheet's middle plane, as that lies about the opening. A well is a minimum in which the gas is whole, and none of its atoms lies within 1.2 times their covalent radii's sum of one of the sheet's. A minimum that fails that test counts as bonded, but for a noble gas's. The energy that is simply called the well's is that of the lowest before the path's first hump, or where the faces are alike, of any deeper one after its last, whose mirror image would come first. One within the opening is any between the first and last humps, and can lie outside the sheet. The contacts are the shortest, and the tightest for the atoms' covalent radii, and needn't be whole shells. An element's widening is the mean move, away from the gas and within the sheet's plane, of its atom that is nearest to the gas and any up to 0.3 Å further.", "empty_sheet": {"cell": "C102O10", "lattice_constant_A": 2.456, "faces_are_alike": true, "widest_straight_channel_radius_to_the_nuclei_A": 3.94, "buckling_A": 0.0, "cell_moment_muB": 0, "about": "This is the lowest form that was found from starts near the plain cut. One whose atoms have hopped to other sites could be lower.", "largest_move_as_the_opening_relaxed_A": 0.09}, "free_gas": {"bonds_A": ["C–H 1.090", "C–H 1.090", "C–H 1.090", "C–H 1.090"], "moment_muB": 0}, "outcome": "In r²SCAN+rVV10 the path's images show no hump of over 0.02 eV, so no saddle was climbed.", "energies": {"well_over_the_free_gas_eV": {"r²SCAN+rVV10": -0.126, "HSE06+D3(BJ)": -0.118, "rev-vdW-DF2": -0.118, "RPBE+D3(0)": -0.122}}, "agreement": {"well_over_the_free_gas": "The 4 functionals span 0.008 eV (6% of r²SCAN+rVV10's value), and agree on the sign."}, "well": {"height_A": 3.24, "from_the_axis_A": 4.73, "own_bonds_A": ["C–H 1.090", "C–H 1.090", "C–H 1.090", "C–H 1.090"], "closest_contacts_A": ["C to C 3.27", "H to O 2.87", "H to C 2.97", "C to C 3.52", "H to C 3.11", "C to O 3.47"], "bader_charge_e": 0.0, "largest_move_of_a_sheet_atom_A": 0.02, "cell_moment_muB": 0}, "path": {"about": "In r²SCAN+rVV10 on the quicker settings and the coarser mesh, with the smearing's entropy. Here energies count from the first image, in which the gas is already near the sheet, at about -0.04 eV from the free gas. The images include the saddles that were climbed. The others are only roughly relaxed, on springs, and can lie a few per cent over those. Of two humps that mirror each other only one was climbed.", "images_height_A": [3.66, 3.14, 2.62, 2.12, 1.76, 1.37, 0.95, 0.45, -0.06, -0.56, -1.01, -1.46, -1.78, -2.1, -2.62, -3.14, -3.65], "images_eV": [0.0, -0.02, -0.04, -0.05, -0.05, -0.05, -0.06, -0.05, -0.06, -0.06, -0.06, -0.06, -0.05, -0.05, -0.04, -0.02, 0.0]}, "structures": {"about": "Cartesian positions in Å, from r²SCAN+rVV10, of the guest and then of 30 of the sheet's atoms about its way.", "cell": [[19.648, 0.0, 0.0], [-9.824, 17.016, 0.0], [0.0, 0.0, 14.0]], "empty": ["O -1.75 3.91 0.00", "O 1.75 -3.91 0.00", "C 3.02 -4.57 0.00", "C -0.61 4.66 0.00", "O 0.53 3.90 0.00", "C -0.61 6.02 0.00", "C 4.23 -3.85 0.00", "O 4.25 -2.45 0.00", "O 4.26 0.44 0.00", "C 5.47 -0.33 0.00", "O 3.11 2.41 0.00", "C 4.34 1.80 0.00", "C 1.81 4.55 0.00", "C 3.03 3.84 0.00", "C 0.64 6.72 0.00", "C 1.84 5.99 0.00", "C 5.45 -1.74 0.00", "C 6.70 -2.45 0.00", "C 6.72 0.36 0.00", "C 7.96 -0.35 0.00", "C 5.52 2.48 0.00", "C 6.76 1.76 0.00", "C 4.27 4.59 0.00", "C 5.51 3.91 0.00", "C 3.06 6.72 0.00", "C 4.29 6.01 0.00", "C 7.98 2.47 0.00", "C 6.74 4.61 0.00", "O -0.53 -3.90 0.00", "C 0.61 -4.66 0.00"], "well": ["C 4.25 2.07 3.24", "H 4.55 3.06 2.89", "H 5.03 1.35 2.98", "H 3.31 1.78 2.77", "H 4.13 2.10 4.32", "O -1.75 3.91 0.00", "O 1.75 -3.91 0.00", "C 3.02 -4.57 0.00", "C -0.61 4.66 0.00", "O 0.53 3.90 0.00", "C -0.61 6.02 0.00", "C 4.23 -3.85 0.00", "O 4.25 -2.45 0.00", "O 4.26 0.44 -0.01", "C 5.47 -0.33 0.00", "O 3.11 2.41 -0.02", "C 4.34 1.80 -0.02", "C 1.81 4.55 0.00", "C 3.03 3.84 -0.01", "C 0.64 6.72 0.00", "C 1.84 5.99 0.00", "C 5.45 -1.74 0.00", "C 6.70 -2.45 0.00", "C 6.72 0.36 0.00", "C 7.96 -0.35 0.00", "C 5.52 2.48 -0.02", "C 6.76 1.76 -0.01", "C 4.27 4.59 -0.01", "C 5.51 3.91 -0.01", "C 3.06 6.72 0.00", "C 4.29 6.01 0.00", "C 7.98 2.47 -0.01", "C 6.74 4.61 -0.01", "O -0.53 -3.90 0.00", "C 0.61 -4.66 0.00"]}, "run_times": ["r²SCAN+rVV10 relaxations of the perfect sheet's unit in VASP, at eight lattice constants (2 atoms): 292 s on 8 vCPUs (AMD EPYC).", "starting structures, relaxed by the learned potential PET-MAD-S 1.6, 2 runs (112 atoms): 82 to 288 s each on 4 vCPUs (AMD EPYC).", "r²SCAN+rVV10 relaxation in VASP, with any trials of other spin states, 6 runs (112 to 117 atoms): 5,714 to 12,838 s each on 16 vCPUs (AMD EPYC, Intel Xeon).", "r²SCAN+rVV10 relaxation in VASP, with any trials of other spin states (5 atoms): 128 s on 8 vCPUs (AMD EPYC).", "a search for resting places and paths, by the learned potential PET-MAD-S 1.6 (117 atoms): 1,129 s on 8 vCPUs (AMD EPYC).", "r²SCAN+rVV10 relaxation of one image across its path, in VASP, 17 runs (117 atoms): 635 to 1,936 s each on 16 vCPUs (AMD EPYC, Intel Xeon).", "single points in VASP, with any trials of other spin states, by r²SCAN+rVV10, rev-vdW-DF2, RPBE+D3(0), 2 runs (112 to 117 atoms): 15,725 to 20,871 s each on 16 vCPUs (AMD EPYC, Intel Xeon).", "single points in VASP, with any trials of other spin states, by r²SCAN+rVV10, HSE06+D3(BJ), 2 runs (112 to 117 atoms): 8,677 to 11,177 s each on 32 vCPUs (AMD EPYC, Intel Xeon).", "the guest's vibrations by finite differences, in r²SCAN+rVV10, in VASP (5 atoms): 1,529 s on 8 vCPUs (AMD EPYC).", "single points in VASP, with any trials of other spin states, by r²SCAN+rVV10, rev-vdW-DF2, RPBE+D3(0) (5 atoms): 253 s on 8 vCPUs (AMD EPYC).", "single points in VASP, with any trials of other spin states, by r²SCAN+rVV10, HSE06+D3(BJ) (5 atoms): 240 s on 8 vCPUs (AMD EPYC).", "single points in VASP, with any trials of other spin states, by r²SCAN+rVV10 (5 atoms): 59 s on 8 vCPUs (Intel Xeon)."]}